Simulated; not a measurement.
{"formula": "YSc2AuC", "space_group": "P4/mmm", "property": "optical response and colour of a metal", "method": {"name": "r²SCAN", "program": "dft", "known_error": "In our tests on 21 metals, its reflectance near 633 nm missed the measured one by 4 percentage points in the median, but by 19 to 28 in copper, TiN and AuAl₂, and in an earlier test by 38 in VN."}, "notes": ["The spectrum is that of independent particles, without local fields or spin–orbit coupling. The free electrons' damping isn't calculated, but taken as 0.1 eV. The transitions between bands are smeared by 0.1 eV, and their lifetimes, which would smooth peaks and dips, are left out.", "A reflectance is a flat surface's at normal incidence, and the colour is that of its mirror reflection in daylight. They and ε are means over polarisations. The film is free-standing and has that mean ε, and the sunlight is AM1.5G. The sphere is far smaller than the wavelength, and a value for a range is a mean over photon energy. The dip is the lowest clear local minimum from 390 to 750 nm, and its place is only rough.", "r²SCAN puts the filled d bands of Au too high, so any transitions from them begin too low, in a true metal by some tenths of an eV.", "The lowest plasmon is taken as the first energy at which ε₁ rises through zero with an ε₂ under 2, or under 5 if that zero is sharp. The strongest peak of energy loss can lie far higher. Over 8 eV ε₁ often grazes zero, so the plasmon can be many eV wide, and another zero could have counted. Its energy hasn't been tested against measurement."], "structure": {"cell": {"a": 4.44, "c": 4.944}, "sites": [["Y", "1a", 0, 0, 0], ["Sc", "2e", 0, 0.5, 0.5], ["Au", "1c", 0.5, 0.5, 0], ["C", "1b", 0, 0, 0.5]], "relaxed_in": "r²SCAN", "starting_structure": "a calculated one from the Alexandria database"}, "values": {"unscreened_plasma_energy_of_free_electrons_eV": 2.96, "least_unscreened_plasma_energy_over_polarisations_eV": 2.0, "polarisation_of_plasmon_and_onset": "across c", "lowest_plasmon_eV": 12.83, "interband_onset_eV": null, "reflectance_percent": {"450 nm": 47, "550 nm": 41, "633 nm": 43, "650 nm": 43}, "permittivity_at_633_nm": {"ε1": 5.7, "ε2": 14}, "dip_in_reflectance": {"wavelength_nm": 570, "reflectance_percent": 41}, "interband_ε2": {"0.5 eV": 35, "0.75 eV": 20, "1 eV": 15, "1.25 eV": 13, "1.5 eV": 13, "2 eV": 14, "3 eV": 11, "5 eV": 8.0}, "colour_CIELAB": {"L*": 71, "a*": 2, "b*": -4, "C*": 4}, "sunlight_absorbed_by_an_opaque_piece_percent": 54, "daylight_through_a_10_nm_film_percent": 32, "width_of_hyperbolic_range_eV": 0.0, "absorption_of_a_small_sphere_in_water_um2_per_um3": {"400 to 700 nm": 15, "700 to 1350 nm": 7.2}, "mean_interband_ε2_from_800_to_2500_nm": 17}, "ground_state": {"method": "r²SCAN", "program": "dft", "energy_above_hull_meV_per_atom": 57, "magnetic_order": "none"}, "notes_on_the_results": {"notes": ["The free electrons' plasma energy is 2.96 eV (3.3 across c and 2.0 along c). The plasmon is given for light polarised across c, where the crystal conducts best. That polarisation's ε₁ first rises through zero at 1.24 eV, but with an ε₂ of 15 that is too damped to count as a plasmon. The lowest zero that is sharp, or has little loss, is the plasmon at 12.83 eV.", "Up to 8 eV, the mean ε₂ of the transitions between bands has local peaks of 41 at 0.4 eV and 9.3 at 4.8 eV. For light polarised across c, the ε₂ of the transitions between bands is already over 1 at 0.3 eV, the lowest energy that is looked at, so no onset is given. A clear window, in which it stays under 1 just above the plasmon, is looked for only where the plasmon lies under 5 eV.", "At 633 nm, depending on the polarisation, it reflects 41% across c and 48% along c, a contrast of 7 points.", "Between 0.5 and 5 eV, a small sphere of it in water absorbs with its most prominent peak at 4.36 eV, where its cross-section for each volume is 49 μm² per μm³ and ε is −1.7 + 6.2i for the polarisation that absorbs most. By 5 eV that cross-section has risen further, to 59. The sphere's plasmon needs ε₁ near −3.5 and a small ε₂.", "From 0.40 eV to 1.24 eV, ε₁ is negative for one polarisation and positive for another, and that is the widest of several such stretches. But to count as hyperbolic it has to be larger in size than ε₂ in both, and no such range is 0.05 eV wide. Within that stretch it comes nearest at 0.60 eV, where ε is −24 + 39i across c and 11 + 13i along c."]}, "run_times": {"this_property": ["r²SCAN single point with independent-particle optics (5 atoms, 588 k-points, 294-point k-mesh for the optics, 73 bands, k·p interpolation between the k-points): 28 s on 4 vCPUs (AMD EPYC)."]}}